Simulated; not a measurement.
{"property": "how strain changes a point defect's energies", "host": "rock-salt ZrN", "formula": "ZrN", "defect": "In on a site of Zr", "symbol": "In_Zr", "method": "Plane-wave PAW DFT, in a supercell of 128 sites with 6×6×6 k-points, Methfessel–Paxton smearing of 0.2 eV and the defect's own symmetry, at 0 K and without vibrations, dispersion or spin–orbit coupling. It started on that site and was rattled and relaxed, and no other site was searched. PBEsol relaxed the atoms to 0.005 eV/Å without strain, and to 0.01 at each strain of the series. r²SCAN and RPBE each moved the atoms again, without strain. Each method has its own lattice and elastic constants, and its cutoff's middle is 510 eV in PBEsol, 570 eV in r²SCAN and 510 eV in RPBE. Each relaxed cell was searched for lower electronic states of that symmetry. A strained one starts from the unstrained structure and magnetic order, so another form may come lower under strain. Dipoles come from the stress less the perfect supercell's, averaged over the defect's own symmetry.", "known_error": "On about 4×4×4 k-points the main method (PBEsol, or RPBE in Fe, Co and Ni) missed 63 measured volumes of solutes and vacancies in elemental metals by just over 25% of their mean size on average, with every clear sign right, which narrowly fails a mark that was set beforehand. It was worst in iron and for both vacancies that were checked, whose contractions came out about twice the measured ones. No compound was checked. The series' departures from straight lines depend on the k-mesh, and are unsure.", "definitions": "Strain and stress are positive in tension. The conventional cell's a lies along x and its b in the plane of x and y, and tensors are listed as xx, yy, zz, yz, xz and xy. The elastic dipole is minus the formation energy's slope in the strain, with the atoms' chemical potentials fixed. The relaxation volume is that energy's slope in the pressure, where 1 Å³ is 6.24 meV/GPa. It's the crystal's change of volume at a fixed number of sites. An atom's listed neighbours are only its nearest, and may leave out bonds that are over about a tenth longer. Under biaxial strain the crystal is a film on the named plane with a free face, and under uniaxial stress a bar along the named direction with free sides, both by linear elasticity.", "notes": [], "host_crystal": {"space_group": "Fm-3m", "a_b_c_Å": {"PBEsol": [4.552, 4.552, 4.552], "r²SCAN": [4.586, 4.586, 4.586], "RPBE": [4.619, 4.619, 4.619]}, "volume_per_atom_Å3": {"PBEsol": 11.79, "r²SCAN": 12.06, "RPBE": 12.32}, "bulk_modulus_GPa": {"PBEsol": 269, "r²SCAN": 262, "RPBE": 237}, "elastic_constants_in_PBEsol_GPa": {"C11": 582, "C12": 112, "C44": 124}}, "structure_in_PBEsol": {"point_group_within_0.04_Å": "m-3m", "in_words": "One In has 6 N at 2.29 Å, and lies on a site of Zr, which in the perfect crystal has 6 neighbours at a mean 2.28 Å.", "nearest_atoms_Å": ["In 0.00 0.00 0.00", "N 2.29 0.00 0.00", "N 0.00 0.00 -2.29", "N 0.00 0.00 2.29", "N 0.00 -2.29 0.00", "N 0.00 2.29 0.00", "N -2.29 0.00 0.00"]}, "Bader_charges_and_volumes_in_PBEsol": "In +1.49 e and 11.9 Å³; the perfect host's N -1.87 e and 12.0 Å³; the perfect host's Zr +1.87 e and 11.6 Å³", "elastic_dipole_eV": {"PBEsol": [3.3, 3.3, 3.3, 0.0, 0.0, 0.0], "r²SCAN": [2.9, 2.9, 2.9, 0.0, 0.0, 0.0], "RPBE": [3.8, 3.8, 3.8, 0.0, 0.0, 0.0]}, "relaxation_volume_Å3": {"PBEsol": 2.0, "r²SCAN": 1.8, "RPBE": 2.6}, "slopes_of_the_formation_energy": {"meV_per_%_of_biaxial_strain": {"(0 0 1)": {"PBEsol": -54, "r²SCAN": -46, "RPBE": -60}}, "meV_per_%_of_strain_under_uniaxial_stress": {"[1 0 0]": {"PBEsol": -23, "r²SCAN": -19, "RPBE": -25}}}, "agreement_of_the_methods": "Each of the defect's volumes and slopes has 3 methods. Of the 3 that aren't close to zero, they agree on every sign, and their range is a median 24% of the largest size. With PBEsol on 8×8×8 k-points, the relaxation volume of the defect is 2.0 Å³ against 2.0, which differs by 0% of the host's volume per atom. Its dipole's components change by up to 0.0 eV and its principal values by 0.0, of at most 3.3.", "series_in_PBEsol": {"hydrostatic_pressure": {"volume_change_%": [-1.5, 0.0, 1.5], "pressure_GPa": [4.17, 0.0, -3.89], "defect": {"change_in_formation_energy_meV": [49, 0, -51], "mean_distance_from_In_to_its_6_nearest_N_Å": [2.271, 2.285, 2.298]}}, "biaxial_strain_on_(0 0 1)": {"strain_%": [-2.0, -1.0, 0.0, 1.0, 2.0], "stress_GPa": [-14.84, -6.95, 0.0, 6.1, 11.43], "volume_change_per_unit_strain": 1.61, "defect": {"change_in_formation_energy_meV": [79, 46, 0, -62, -138], "mean_distance_from_In_to_its_6_nearest_N_Å": [2.258, 2.271, 2.285, 2.3, 2.314]}}, "uniaxial_stress_along_[1 0 0]": {"strain_%": [-1.0, 0.0, 1.0], "stress_GPa": [-5.77, 0.0, 5.15], "volume_change_per_unit_strain": 0.68, "defect": {"change_in_formation_energy_meV": [18, 0, -27], "mean_distance_from_In_to_its_6_nearest_N_Å": [2.279, 2.285, 2.291]}}}, "run_times": ["PBEsol relaxation, in the DFT code (128 atoms): 58 s on 32 vCPUs (AMD EPYC).", "PBEsol relaxation and search for lower states of the perfect supercell, in the DFT code, 2 runs (128 atoms): 114 to 247 s each on 32 vCPUs (Intel Xeon).", "PBEsol relaxation and search for lower states, in the DFT code, 2 runs (128 atoms): 173 to 536 s each on 32 vCPUs (AMD EPYC).", "PBEsol relaxations and searches for lower states under strain of the perfect supercell, in the DFT code, 3 runs (128 atoms): 236 to 870 s each on 32 vCPUs (AMD EPYC, Intel Xeon).", "PBEsol relaxations and searches for lower states under strain, in the DFT code, 3 runs (128 atoms): 398 to 1,077 s each on 32 vCPUs (AMD EPYC).", "r²SCAN relaxation and search for lower states of the perfect supercell, in the DFT code (128 atoms): 167 s on 32 vCPUs (Intel Xeon).", "r²SCAN relaxation and search for lower states, in the DFT code (128 atoms): 225 s on 32 vCPUs (AMD EPYC).", "RPBE relaxation and search for lower states of the perfect supercell, in the DFT code (128 atoms): 165 s on 32 vCPUs (Intel Xeon).", "RPBE relaxation and search for lower states, in the DFT code (128 atoms): 231 s on 32 vCPUs (AMD EPYC)."]}